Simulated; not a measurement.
{"formula": "FeCo10B3", "space_group": "Fm-3m", "property": "magnetic ground state among collinear orders", "method": {"name": "r²SCAN", "program": "dft", "known_error": "On metals of V to Ni other than oxides and halides in our tests, it told rightly whether a magnet has a net moment or is an antiferromagnet in 82 of 96, made strong magnets' net moments 14% too large on average, and gave moments to 13 of 22 that have no magnetic order. Its competing phases and elements may have used any of our builds. Put on one zero, their energies agreed within 0.13 meV per atom in nine of ten, but about one magnetic run in fifty ended in another state."}, "notes": ["The moments are spins alone, and a site's is that within a sphere whose radius is about 0.4 of its atom's shortest bond.", "A label such as Co1 counts that element's sites, in the structure's order.", "Moments that are too large can reverse the polarisation's sign, as they do in iron.", "r²SCAN puts the magnetic metals Cr, Fe and Co too low in energy beside many of their compounds, so one that has been made can seem unstable, most of all where that element is among its competing phases.", "In our tests r²SCAN made most magnetic metals' net moments too large, a few by over half. A weak moment can be several times too large, and even a large one may not be real."], "caution": "Some of these results are doubtful; see the notes after them.", "values": {"magnetic_order": "ferromagnetic", "kind_of_order_is_decided_in_this_method": true, "net_moment_μB_per_formula_unit": 17.42, "magnetisation_T": 1.47, "site_moments_μB": {"Fe": 3.12, "Co1": 1.23, "Co2": 1.76, "B": -0.12}, "spin_polarisation_at_fermi_level_percent": -68, "list_of_orders": [{"order": "parallel spins", "energy_meV_per_magnetic_atom": 0}, {"order": "spins opposed in none of the Co1–Fe pairs at 2.34 Å, none of the Co2–Co2 pairs at 2.38 Å, none at 2.47 Å and all of the Co1–Co2 pairs at 2.57 Å", "energy_meV_per_magnetic_atom": 99}, {"order": "spins opposed in all of the Co1–Fe pairs at 2.34 Å, none of the Co2–Co2 pairs at 2.38 Å, none at 2.47 Å and none of the Co1–Co2 pairs at 2.57 Å (0.3 to 1.7 μB on Co)", "energy_meV_per_magnetic_atom": 106}]}, "structure": {"cell": {"a": 10.345}, "sites": [["Fe", "8c", 0.25, 0.25, 0.25], ["Co", "32f", 0.3804, 0.3804, 0.3804], ["Co", "48h", 0, 0.1686, 0.1686], ["B", "24e", 0.2785, 0, 0]], "relaxed_in": "r²SCAN", "starting_structure": "a calculated one from the Alexandria database"}, "ground_state": {"method": "r²SCAN", "program": "dft", "energy_above_hull_meV_per_atom": 71}, "notes_on_the_results": {"notes": ["By their coarse meshes of k-points, the list's energies can be several meV off.", "The polarisation is averaged over about 0.1 eV, and is negative since it favours the minority spin.", "This is the lowest state found from 12 collinear starts. The list's distances and energies, per Fe or Co atom, are from rougher runs with fewer k-points, on the structure relaxed from parallel spins. With the two compared states relaxed and with the full k-points, the best other state lies 96 meV per Fe or Co atom higher. The list leaves out further states, from +120 up."]}}